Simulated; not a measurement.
{"formula": "Ca2IrZn2", "space_group": "C2/m", "property": "Bader charges", "method": {"name": "r²SCAN, with Bader's analysis of the density", "program": "our DFT code", "known_error": "In our tests on over 100 crystals, our DFT code's and VASP's mean charges of an element differed by 0.01 e in the median, and by about 0.3 e at most, in perchlorates, where our DFT code's match a calculation with all the electrons."}, "notes": ["Sites are numbered by element in the order of the structure's list, and are given only where an element's atoms differ by 0.05 e or more.", "A Bader charge is not an oxidation state: in a salt it's usually smaller, and in an alloy it also counts how the atoms share the space.", "Our own script averages the atoms' charges, and gives any maximum of the density on a bond between two like atoms of a non-metal or metalloid to those atoms.", "Electrons between the atoms, as in an electride, count as an atom's unless the density has a maximum there.", "The values leave out spin–orbit coupling."], "caution": "The crystal's structure or ground state is in some doubt; see the notes after the results.", "structure": {"cell": {"a": 10.587, "b": 4.181, "c": 11, "beta": 113.23}, "sites": [["Ca", "4i", -0.0002, 0, 0.3376], ["Ca", "4i", 0.204, 0, 0.1311], ["Ir", "4i", 0.2999, 0, 0.6754], ["Zn", "4i", 0.3179, 0, 0.4473], ["Zn", "4i", 0.4945, 0, 0.1132]], "relaxed_in": "r²SCAN", "starting_structure": "a calculated one from the Alexandria database"}, "values": {"mean_charges_e": {"Ca": 1.35, "Ir": -1.78, "Zn": -0.46}, "charges_of_unlike_sites_e": {"Zn1": -0.08, "Zn2": -0.83}, "mean_basin_volumes_Å3": {"Ca": 15.3, "Ir": 31.3, "Zn": 25.0}}, "ground_state": {"method": "r²SCAN", "program": "our DFT code", "energy_above_hull_meV_per_atom": 32, "magnetic_order": "none"}, "notes_on_the_results": {"notes": ["The remaining notes are on the crystal's structure and ground state.", "The crystal lies 32 meV per atom above another structure of this formula, one from our own calculations in space group Imm2."]}, "run_times": {"this_property": ["Our DFT code, r²SCAN single point with Bader charges (10 atoms, 480 k-points): 22 s on 16 vCPUs (AMD EPYC)."]}}